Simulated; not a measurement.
{"property": "core-level binding energies and their shifts (XPS)", "surface": "α-cristobalite SiO₂(101) with 2.4 OSiMe₃ and 2.4 OH per nm²", "species": "S (sulfur atom), after a reaction on the surface. It has become CH3S (with CH3 from the slab, bonded to the surface's Si). Within the slab 1 Si–C bond opened.", "structure_from": "r²SCAN+rVV10 in our DFT code relaxed it, after a search with a learned potential. That search was for the whole adsorbate and met this product on the way, so other products may lie lower, and the barrier to it wasn't calculated. In that functional it lies at -3.31 eV from the clean slab and the free adsorbate.", "series": ["Core levels of the products of the adsorption of single atoms on α-cristobalite SiO₂(101) with 2.4 OSiMe₃ and 2.4 OH per nm², changing the element", "Core levels of the products of the adsorption of S on the metals, nitrides and oxides that meet in selective deposition, changing the surface"], "slab": "The slab was cut from the bulk crystal, with two sheets of tetrahedra. Its lowest layers are held at the bulk's places, and their cut bonds are capped with H. Its top was annealed with the learned potential PET-MAD-S 1.6, and r²SCAN+rVV10 then chose among several forms. SiMe₃ took the place of H in half of the silanols. Here its cell has 64 O, 36 Si, 48 H, 12 C and S in all, on 1.63 nm², which makes 0.61 of the added species per nm². The groups are crowded, and this is one of several ways to place them.", "definition": "A binding energy is the energy that takes one electron out of that atom's core shell, with the other electrons relaxed and the nuclei held, as in the main line of an X-ray photoelectron spectrum (XPS). It counts from the clean face's vacuum level, with the substrate's own lines held where they are on the clean face, as spectra are aligned in practice. A measured spectrum counts from the sample's Fermi level, and so lies several eV lower, so it's the distances between the lines here, the substrate's included, that compare with one. A shift is this line less the other, so that a positive one is a higher binding energy. Its initial-state part is the change in the depth of the shell's Kohn–Sham level without a hole, and its final-state part is the rest, which is negative where the hole is better screened. Satellites, multiplets and vibrations are left out.", "method": "Plane-wave PAW DFT in VASP 6.6.1, in r²SCAN, HSE06 and PBEsol, all on that one structure, with a cutoff of 450 eV, real-space projectors, Gaussian smearing of 0.05 eV, the Γ point, and the Coulomb kernel cut off across the vacuum. The PAW files are O, Si_GW, H, C and S_GW. Each energy is the difference of two self-consistent total energies, with and without the hole (ΔSCF). The hole is spherical and has no spin, and the rest of the core is frozen. The runs have no spin. The electron leaves the slab. Our own classical correction turns the thin slab, with a hole in every cell, into a thick solid with one hole. It treats the hole as a charge in a layered dielectric (after Komsa and Pasquarello, Phys. Rev. Lett. 110, 095505, 2013), whose permittivity is the slab's own answer to a field in r²SCAN. With a hole the bands' fillings are held, with few or no empty bands, so VASP's warnings of too few bands and of their order are expected. The energy is minimised until a step gains under 3 meV, or for at most 16 steps (twice, if those still gain over 30), in PBEsol from the ground state's orbitals, and then in each other functional from the last one's. That aims at the state which grows out of the ground state, though where the hole pulls an empty level down, electrons can drift into it. Charges are Bader's, from critic2, and count the hole's own. They're only a rough guide to a shift, since a hole makes its atom's basin swell, and the border between two atoms of one element moves easily. So a species' gain of Bader electrons overstates what the hole draws from the slab, most of all where its atom is bonded to the surface. A bond here is a distance within about 0.4 Å of the sum of two covalent radii.", "scale": "The calculation gives only differences, so each functional is made to match one measured line of each element, which no shift depends on: S 2p3/2 at 170.2 eV in H2S gas (as given by Jolly, 1980); Si 2p3/2 at 107.1 eV in SiH4 gas (our estimate from the 107.3 eV that Ozaki et al., 2016 give for Si 2p, which we take for the doublet's centre); C 1s at 290.84 eV in CH4 gas (as given by Wang and Chong, 2025); O 1s at 539.9 eV in H2O gas (as given by Ozaki et al., 2016).", "known_errors": "Our lab check was on OH, water and small molecules on oxides, half of them on TiO₂. r²SCAN missed 14 measured shifts between two lines of one element in one sample by 0.30 eV on average, or 11% of their mean size (HSE06 by 0.31 eV and PBEsol by 0.29 eV), and by 1.1 at most, and had the right sign in 14 of the 14 of 0.2 eV or more. It missed 4 distances between lines of unlike elements by 0.34 eV on average, or 0.16% (HSE06 by 0.26 eV and PBEsol by 0.53 eV), and by 0.5 at most. That met our own marks. It had no case like this one, with such a species on this sort of substrate, so these values' errors may be larger. On the molecules by which we chose the PAW files, r²SCAN's shifts differed on average from those of all-electron PySCF, whose whole core relaxes, by 0.29 eV for S (6%; 6 molecules; 0.05 eV in the final-state part alone), 0.18 eV for Si (7%; 6 molecules; 0.11 eV in the final-state part alone), 0.05 eV for C (1%; 10 molecules; 0.03 eV in the final-state part alone) and 0.03 eV for O (2%; 8 molecules; 0.05 eV in the final-state part alone). In tests on a few insulators and semiconductors, a line moved by 0.03 eV on average and 0.16 at most with the holes twice as far apart, at the same coverage (21 holes, in PBEsol); by 0.03 eV on average and 0.10 at most with a thicker slab (9 holes, in PBEsol); by 0.01 eV on average and 0.08 at most with a finer k-mesh (15 holes, in PBEsol); by 0.03 eV on average and 0.13 at most with a cutoff of 600 eV and exact projectors (9 holes, in r²SCAN). Between our thin slabs of one compound, the distance of the substrate's own lines from each other varies by up to about 0.4 eV (0.7 in SrTiO₃). No shift of a surface species from a free molecule was checked against measurements, and such a one also has the error of the face's vacuum level. The lines are for this coverage, and include the field of the species in the other cells. In three PBEsol tests outside metals, a quarter of the coverage moved a line by 0.14 to 0.37 eV, or 14 to 27% of the species' change to the vacuum level. A line also depends on its structure: bonds 0.02 Å shorter moved one molecule's Hf 4f by 0.22 eV.", "substrate": {"about": "Its own lines are of a hole on one atom near the clean slab's middle, which is only 7 Å under its outermost atoms, moved by their initial-state shifts to the mean of that element's atoms there.", "binding_energy_eV": {"Si 2p3/2": {"r²SCAN": 107.84, "HSE06": 107.87, "PBEsol": 107.58}, "O 1s": {"r²SCAN": 537.27, "HSE06": 537.23, "PBEsol": 537.22}}, "electronic_permittivity_in_the_slab's_middle_in_r²SCAN": 2.2, "change_of_the_vacuum_level_from_the_clean_face's_in_r²SCAN_eV": 0.14}, "lines": [{"line": "S 2p3/2", "atom": "S1", "which_is": "S, bonded to C and Si of the surface", "atoms_like_it_with_itself": 1, "bond_lengths_ang": {"surface C": [1.83], "surface Si": [2.15]}, "height_over_the_clean_face's_outermost_heavy_atom_ang": -0.8, "binding_energy_eV": {"r²SCAN": 167.21, "HSE06": 167.21, "PBEsol": 167.23}, "shifts": [{"from": "free H2S's S bonded to 2 H", "eV": {"r²SCAN": -3.0, "HSE06": -2.99, "PBEsol": -2.97}, "initial-state_part_in_r²SCAN_eV": -1.08, "final-state_part_in_r²SCAN_eV": -1.92}], "in_r²SCAN": {"bader_charge_without_and_with_the_hole_e": [-0.73, -0.37], "species'_gain_of_bader_electrons_with_the_hole": 0.64, "correction_for_the_hole's_images_already_included_eV": 2.2}}, {"line": "Si 2p3/2", "atom": "Si2", "which_is": "surface Si bonded to O and 2 C, and to S of the species", "atoms_like_it_with_itself": 1, "bond_lengths_ang": {"O": [1.66], "C": [1.85, 1.86], "species S": [2.15]}, "height_over_the_clean_face's_outermost_heavy_atom_ang": -1.4, "binding_energy_eV": {"r²SCAN": 106.0, "HSE06": 106.04, "PBEsol": 105.91}, "shifts": [{"from": "the substrate's own line", "eV": {"r²SCAN": -1.84, "HSE06": -1.83, "PBEsol": -1.67}, "initial-state_part_in_r²SCAN_eV": -1.33, "final-state_part_in_r²SCAN_eV": -0.51}], "in_r²SCAN": {"bader_charge_without_and_with_the_hole_e": [2.85, 1.99], "correction_for_the_hole's_images_already_included_eV": 2.18}}, {"line": "C 1s", "atom": "C3", "which_is": "surface C bonded to 3 H, and to S of the species", "atoms_like_it_with_itself": 1, "bond_lengths_ang": {"H": [1.09, 1.09, 1.09], "species S": [1.83]}, "height_over_the_clean_face's_outermost_heavy_atom_ang": -1.2, "binding_energy_eV": {"r²SCAN": 289.93, "HSE06": 289.92, "PBEsol": 289.85}, "in_r²SCAN": {"bader_charge_without_and_with_the_hole_e": [-0.13, -1.12], "correction_for_the_hole's_images_already_included_eV": 2.19}}], "agreement_of_the_functionals": {"shifts_whose_sign_they_agree_on": 2, "shifts_whose_sign_they_disagree_on": 0, "their_mean_span": "0.10 eV, or 4% of the shifts' mean size"}, "clean_face's_top_atoms'_binding_energies_in_r²SCAN_eV": ["C bonded to 3 H and Si, 0.0 Å deep: 289.00", "Si bonded to O and 3 C, 1.4 Å deep: 105.70", "Si bonded to 4 O, 4.9 Å deep: 107.86", "C bonded to 3 H and Si, 0.8 Å deep: 288.84", "C bonded to 3 H and Si, 1.9 Å deep: 288.60", "Si bonded to 4 O, 4.3 Å deep: 107.73"], "structure": {"about": "In Å, with z along the outward normal. The atoms with lines are numbered, and the rest of the species and the slab's nearest atoms follow.", "cell_ang": [[12.857, 0.0, 0.0], [-2.052, 12.692, 0.0], [0.0, 0.0, 23.0]], "atoms": ["S1 0.00 0.00 0.00", "Si2 -2.06 -0.02 -0.61", "C3 0.54 1.69 -0.44", "H 0.41 1.88 -1.50", "H 0.00 2.44 0.14", "H 1.60 1.74 -0.20", "O -2.28 -0.93 -1.99", "C -3.08 -0.87 0.68", "C -2.58 1.72 -0.99", "H -3.60 1.72 -1.38", "H -4.09 -1.02 0.32", "H -2.66 -1.85 0.92", "H -3.12 -0.29 1.61", "H -1.94 2.18 -1.75", "H -2.55 2.36 -0.10", "H -0.62 -2.72 0.58", "H -0.90 -2.70 -1.16", "Si -2.07 -0.54 -3.54", "H 2.72 2.47 -2.50", "H -4.63 1.36 0.79", "O -0.72 0.35 -3.62", "O 3.07 1.58 -2.61", "C -0.77 -3.35 -0.30"]}, "run_times": ["the ground state of a slab in VASP, in PBEsol and then r²SCAN and then HSE06, with its answer to a field (161 atoms): 1,468 s on 16 vCPUs (AMD EPYC).", "a core hole of a slab in VASP, in PBEsol and then r²SCAN and then HSE06, 3 runs (161 atoms): 651 to 1,038 s each on 16 vCPUs (AMD EPYC, Intel Xeon)."]}